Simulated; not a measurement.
{"formula": "Zr3Co2Sn3", "space_group": "Cmcm", "property": "altermagnetism and spin splitting", "method": {"name": "r²SCAN", "program": "dft", "known_error": "Its classing of a given order agreed with a second analysis for all 137 antiferromagnets in our tests, so it is as sure as the calculated order and structure."}, "notes": ["The values leave out spin–orbit coupling.", "The remaining notes are on the crystal's structure and ground state.", "r²SCAN puts the magnetic metals Cr, Fe and Co too low in energy beside many of their compounds, so one that has been made can seem unstable, most of all where that element is among its competing phases.", "r²SCAN can give a metal moments that are too large, or that the real one lacks, and can choose the wrong order."], "structure": {"cell": {"a": 4.233, "b": 10.313, "c": 14.167}, "sites": [["Zr", "4c", 0, 0.1568, 0.25], ["Zr", "8f", 0, 0.4339, 0.1115], ["Co", "8f", 0, 0.3004, 0.6176], ["Sn", "4c", 0, 0.8684, 0.25], ["Sn", "8f", 0, 0.1368, 0.0353]], "relaxed_in": "r²SCAN", "starting_structure": "a guess, made by putting other elements into another crystal's structure, and relaxing or resizing it with learned potentials"}, "values": {"is_altermagnet": false, "largest_spin_moment_within_a_sphere_μB": 1.26, "best_other_order_less_best_altermagnet_meV_per_magnetic_atom": -46}, "ground_state": {"method": "r²SCAN", "program": "dft", "energy_above_hull_meV_per_atom": 94, "magnetic_order": "antiferromagnetic"}, "notes_on_the_results": {"notes": ["In the calculated order, spins are opposed in all of the Co–Co pairs at 3.75 Å and in all at 4.08 Å. The real crystal's pattern can be another.", "It isn't an altermagnet, since a translation takes one spin's atoms to the other's, which makes the two spins' bands the same at every k-point. Of the orders that were searched, the best altermagnet lies 46 meV per Co higher. That compares the best order of each sort on the structure and k-points of the search's rougher runs, and so leaves out what each gains by relaxing."]}}